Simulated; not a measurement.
{"material": "Bi(0001) on MoB₂(01−12) (rhombohedral MoB₂ structure)", "family": "metal films on borides", "design": {"metal": "Bi(0001)", "substrate": "MoB2(01-12)"}, "interface": "Bi(0001) on MoB₂(01−12) (rhombohedral MoB₂ structure)", "metal_structure": "α-arsenic", "model": "A clean film on a clean face, at 0 K. It is strained to a common cell with at least six of its atoms to a layer, and never to a smaller one or a multiple of that, even where the two lattices match, so it usually meets the face at many different sites. The work of adhesion is the work to part them, or twice the metal's surface energy if that is less. The contact angle follows from it by the Young–Dupré equation.", "method": "r²SCAN+rVV10 with PAW at 450 eV, in the DFT code. The learned potential PET-MAD searched for the face's reconstruction and the film's placing, and DFT relaxed the lowest that it found, with the ceramic's lower half held and the film's outer layers rigid. There is no dipole correction. Each material's crystal and surface energy, and an insulator's band edges, were calculated once beforehand, and aren't among this design's timed runs.", "check_against_measurements": {"summary": "The work of adhesion was compared with published wetting, mostly read at second hand (Samsonov 1973, Passerone 2006 and 2007, and others). Nearly all is of liquid drops, whose works were divided by 0.78, the median ratio of the liquids' measured tensions to the calculated surface energies. On 18 pairs, changes were 1.21 J/m² off, against 1.36 for predicting none. All 18 were calculated to wet fully, though 13 were measured at over 90°, perhaps on oxidised faces. Each value is then twice the metal's surface energy, whatever the substrate. With one disputed pair, Cu on TiB₂, the method is no better than predicting no change. The height is unchecked. Those pairs are all on TiB₂, ZrB₂ and HfB₂, so the other borides are unchecked, as are films of Sb, Bi and compounds.", "properties": {"work of adhesion": {"bar": "missed, with an error in a change of 1.21 J/m² where at most 0.45 was allowed, and 55% of signs right where 80% were needed", "least_change_taken_as_resolved": "1.3 J/m²"}}}, "warnings": ["To fit the cell, the film is strained by over 7% in one direction, far more than a thick film would hold. The work to part is that strained film's, while the metal's surface energy, which sets the contact angle and caps the work of adhesion, is the unstrained one.", "There is no spin–orbit coupling, which weakens the bonds of metallic bismuth, and lowers the conduction edge of a compound of lead or bismuth."], "work_of_adhesion_J_per_m2": 0.62, "work_to_part_J_per_m2": 1.44, "work_to_part_before_sides_relax_J_per_m2": 2.06, "work_to_part_by_PET_MAD_J_per_m2": 0.87, "given_back_as_sides_relax_J_per_m2": {"film": 0.52, "ceramic": 0.1}, "contact_angle_degrees": 0, "metal_surface_energy_J_per_m2": 0.31, "ceramic_surface_energy_mean_of_both_faces_J_per_m2": 3.27, "first_layer_above_highest_ceramic_atom_angstrom": 2.0, "first_layer_to_nearest_ceramic_atom": {"Bi–Mo": {"least_angstrom": 2.76, "mean_angstrom": 3.06, "film_atoms": 6, "film_atoms_near_the_least": 4, "near_means_within_angstrom": 0.35}, "Bi–B": {"least_angstrom": 2.51, "mean_angstrom": 2.91, "film_atoms": 6, "film_atoms_near_the_least": 4, "near_means_within_angstrom": 0.35}}, "in_the_top_angstrom_of_a_cell_of_the_bare_face": "1 Mo and 4 B", "area_angstrom2": 107.8, "film_principal_strains": [0.0834, -0.063], "angle_as_laid_between_film_shortest_in_plane_bond_and_face_shortest_repeat_degrees": 30.8, "k_mesh": [3, 2, 1], "crystals": ["MoB₂ is indexed in R-3m, with a = 3.010 Å, c = 20.848 Å, as DFT relaxed it. It started from the Materials Project's entry mp-2331, which PET-MAD relaxed first.", "Bi is indexed in R-3m, with a = 4.521 Å, c = 12.034 Å, as DFT relaxed it. It started from the Crystallography Open Database's entry 9009658, which PET-MAD relaxed first."], "structure_relaxed_by_PET_MAD": {"cell_angstrom": [[3.01, 7.163, 0.0], [-12.038, 7.163, 0.0], [0.0, 0.0, 32.19]], "elements": ["Mo", "Mo", "Mo", "Mo", "Mo", "B", "B", "B", "B", "B", "B", "B", "B", "B", "B", "B", "B", "B", "B", "B", "B", "B", "B", "B", "B", "Mo", "Mo", "Mo", "Mo", "Mo", "Mo", "Mo", "Mo", "Mo", "Mo", "B", "B", "B", "B", "B", "B", "B", "B", "B", "B", "B", "B", "B", "B", "B", "B", "B", "B", "B", "B", "Mo", "Mo", "Mo", "Mo", "Mo", "Mo", "Mo", "Mo", "Mo", "Mo", "B", "B", "B", "B", "B", "B", "B", "B", "B", "B", "B", "B", "B", "B", "B", "B", "B", "B", "B", "B", "Mo", "Mo", "Mo", "Mo", "Mo", "Mo", "Mo", "Mo", "Mo", "Mo", "B", "B", "B", "B", "B", "B", "B", "B", "B", "B", "B", "B", "B", "B", "B", "B", "B", "B", "B", "B", "Mo", "Mo", "Mo", "Mo", "Mo", "Bi", "Bi", "Bi", "Bi", "Bi", "Bi", "Bi", "Bi", "Bi", "Bi", "Bi", "Bi", "Bi", "Bi", "Bi", "Bi", "Bi", "Bi", "Bi", "Bi", "Bi", "Bi", "Bi", "Bi", "Bi", "Bi", "Bi", "Bi", "Bi", "Bi", "Bi", "Bi", "Bi", "Bi", "Bi", "Bi"], "positions_angstrom": [[-10.533, 6.334, 5.5], [-7.524, 6.334, 5.5], [-4.514, 6.334, 5.5], [1.505, 6.334, 5.5], [-1.504, 6.334, 5.5], [-9.029, 7.989, 5.688], [-6.019, 7.989, 5.688], [-3.009, 7.989, 5.688], [0.0, 0.826, 5.688], [0.0, 7.989, 5.688], [-7.523, 11.374, 6.178], [-4.514, 11.374, 6.178], [-4.514, 4.21, 6.178], [1.506, 4.21, 6.178], [-1.504, 4.21, 6.178], [-9.028, 12.111, 6.463], [-6.018, 12.111, 6.463], [-6.018, 4.948, 6.463], [0.001, 4.948, 6.463], [-3.009, 4.948, 6.463], [-7.524, 8.362, 6.361], [-4.514, 8.362, 6.361], [-1.505, 8.362, 6.361], [-10.533, 8.362, 6.361], [-1.505, 1.199, 6.361], [-9.028, 9.948, 7.095], [-6.019, 9.948, 7.095], [-3.009, 9.948, 7.095], [0.0, 2.784, 7.095], [-3.009, 2.784, 7.095], [-9.028, 14.077, 7.822], [-9.028, 6.914, 7.822], [-6.019, 6.914, 7.822], [0.0, 6.914, 7.822], [-3.009, 6.914, 7.822], [-7.524, 8.596, 8.251], [-4.514, 8.596, 8.251], [-1.505, 8.596, 8.251], [-10.533, 8.596, 8.251], [-1.505, 1.432, 8.251], [-9.028, 11.944, 8.394], [-6.019, 11.944, 8.394], [-6.019, 4.78, 8.394], [0.0, 4.78, 8.394], [-3.009, 4.78, 8.394], [-7.524, 12.741, 9.05], [-7.524, 5.577, 9.05], [-4.514, 5.577, 9.05], [1.505, 5.577, 9.05], [-1.505, 5.577, 9.05], [-9.029, 8.854, 9.107], [-6.019, 8.854, 9.107], [-3.009, 8.854, 9.107], [0.0, 1.691, 9.107], [0.0, 8.854, 9.107], [-7.524, 10.588, 9.582], [-4.514, 10.588, 9.582], [-4.514, 3.424, 9.582], [-10.534, 10.588, 9.582], [-1.505, 3.424, 9.582], [-7.524, 7.556, 10.388], [-4.515, 7.556, 10.384], [-1.502, 7.558, 10.385], [-10.531, 7.554, 10.388], [1.503, 7.557, 10.385], [-9.026, 9.271, 10.833], [-6.019, 9.268, 10.839], [-3.009, 9.265, 10.834], [-0.003, 2.102, 10.83], [-3.011, 2.107, 10.84], [-7.524, 12.553, 10.907], [-7.525, 5.384, 10.894], [-4.513, 5.387, 10.892], [1.508, 5.385, 10.89], [-1.506, 5.388, 10.889], [-9.033, 13.372, 11.578], [-9.025, 6.207, 11.58], [-6.019, 6.201, 11.536], [-0.0, 6.201, 11.528], [-3.01, 6.214, 11.574], [-7.521, 9.53, 11.692], [-4.514, 9.526, 11.691], [-1.502, 9.527, 11.694], [-10.533, 9.526, 11.683], [-1.511, 2.363, 11.691], [-9.037, 11.224, 12.113], [-6.004, 11.222, 12.116], [-6.02, 4.052, 12.12], [0.001, 4.052, 12.106], [-3.01, 4.068, 12.128], [-9.03, 8.181, 12.864], [-6.014, 8.169, 12.895], [-3.007, 8.183, 12.869], [0.0, 1.019, 12.858], [-0.001, 8.168, 12.909], [-7.528, 9.788, 13.534], [-4.517, 9.817, 13.513], [-1.501, 9.815, 13.513], [-10.533, 9.787, 13.503], [-1.507, 2.645, 13.524], [-9.067, 13.188, 13.486], [-9.0, 6.016, 13.487], [-6.026, 5.974, 13.332], [0.006, 5.971, 13.322], [-3.01, 6.029, 13.463], [-10.537, 6.748, 13.797], [-7.501, 6.777, 13.935], [-4.527, 6.767, 13.897], [1.477, 6.768, 13.944], [-1.497, 6.77, 13.9], [-9.04, 10.147, 14.201], [-6.017, 10.19, 14.195], [-3.007, 10.145, 14.232], [-0.002, 2.971, 14.211], [-3.012, 3.013, 14.195], [-7.535, 11.793, 14.501], [-7.494, 4.682, 14.567], [-4.533, 4.69, 14.543], [1.476, 4.632, 14.53], [-1.481, 4.68, 14.526], [-7.641, 11.957, 17.261], [-3.062, 14.047, 16.032], [-11.966, 14.093, 15.959], [-8.064, 17.069, 16.943], [-15.224, 16.588, 16.738], [-11.882, 19.075, 17.072], [-9.487, 14.146, 18.498], [-5.523, 16.59, 18.63], [-12.868, 16.69, 18.714], [-8.855, 19.35, 18.796], [-4.596, 11.901, 17.822], [-12.966, 21.377, 18.83], [-6.007, 13.806, 21.066], [-5.505, 9.03, 21.066], [-10.02, 16.193, 21.066], [-9.518, 11.418, 21.066], [-14.032, 18.581, 21.066], [-13.531, 13.806, 21.066], [-7.01, 11.418, 22.679], [-3.499, 13.806, 22.679], [-11.023, 13.806, 22.679], [-7.512, 16.193, 22.679], [-15.036, 16.193, 22.679], [-11.524, 18.581, 22.679], [-8.515, 13.806, 25.077], [-5.004, 16.193, 25.077], [-12.528, 16.193, 25.077], [-9.016, 18.581, 25.077], [-4.502, 11.418, 25.077], [-13.029, 20.969, 25.077], [-6.007, 13.806, 26.69], [-5.505, 9.03, 26.69], [-10.02, 16.193, 26.69], [-9.518, 11.418, 26.69], [-14.032, 18.581, 26.69], [-13.531, 13.806, 26.69]]}, "structure_relaxed_by_DFT": {"cell_angstrom": [[3.01, 7.163, 0.0], [-12.038, 7.163, 0.0], [0.0, 0.0, 32.19]], "elements": ["Mo", "Mo", "Mo", "Mo", "Mo", "B", "B", "B", "B", "B", "B", "B", "B", "B", "B", "B", "B", "B", "B", "B", "B", "B", "B", "B", "B", "Mo", "Mo", "Mo", "Mo", "Mo", "Mo", "Mo", "Mo", "Mo", "Mo", "B", "B", "B", "B", "B", "B", "B", "B", "B", "B", "B", "B", "B", "B", "B", "B", "B", "B", "B", "B", "Mo", "Mo", "Mo", "Mo", "Mo", "Mo", "Mo", "Mo", "Mo", "Mo", "B", "B", "B", "B", "B", "B", "B", "B", "B", "B", "B", "B", "B", "B", "B", "B", "B", "B", "B", "B", "Mo", "Mo", "Mo", "Mo", "Mo", "Mo", "Mo", "Mo", "Mo", "Mo", "B", "B", "B", "B", "B", "B", "B", "B", "B", "B", "B", "B", "B", "B", "B", "B", "B", "B", "B", "B", "Mo", "Mo", "Mo", "Mo", "Mo", "Bi", "Bi", "Bi", "Bi", "Bi", "Bi", "Bi", "Bi", "Bi", "Bi", "Bi", "Bi", "Bi", "Bi", "Bi", "Bi", "Bi", "Bi", "Bi", "Bi", "Bi", "Bi", "Bi", "Bi", "Bi", "Bi", "Bi", "Bi", "Bi", "Bi", "Bi", "Bi", "Bi", "Bi", "Bi", "Bi"], "positions_angstrom": [[-10.533, 6.334, 5.5], [-7.524, 6.334, 5.5], [-4.514, 6.334, 5.5], [1.505, 6.334, 5.5], [-1.504, 6.334, 5.5], [-9.029, 7.989, 5.688], [-6.019, 7.989, 5.688], [-3.009, 7.989, 5.688], [0.0, 0.826, 5.688], [0.0, 7.989, 5.688], [-7.523, 11.374, 6.178], [-4.514, 11.374, 6.178], [-4.514, 4.21, 6.178], [1.506, 4.21, 6.178], [-1.504, 4.21, 6.178], [-9.028, 12.111, 6.463], [-6.018, 12.111, 6.463], [-6.018, 4.948, 6.463], [0.001, 4.948, 6.463], [-3.009, 4.948, 6.463], [-7.524, 8.362, 6.361], [-4.514, 8.362, 6.361], [-1.505, 8.362, 6.361], [-10.533, 8.362, 6.361], [-1.505, 1.199, 6.361], [-9.028, 9.948, 7.095], [-6.019, 9.948, 7.095], [-3.009, 9.948, 7.095], [0.0, 2.784, 7.095], [-3.009, 2.784, 7.095], [-9.028, 14.077, 7.822], [-9.028, 6.914, 7.822], [-6.019, 6.914, 7.822], [0.0, 6.914, 7.822], [-3.009, 6.914, 7.822], [-7.524, 8.596, 8.251], [-4.514, 8.596, 8.251], [-1.505, 8.596, 8.251], [-10.533, 8.596, 8.251], [-1.505, 1.432, 8.251], [-9.028, 11.944, 8.394], [-6.019, 11.944, 8.394], [-6.019, 4.78, 8.394], [0.0, 4.78, 8.394], [-3.009, 4.78, 8.394], [-7.524, 12.741, 9.05], [-7.524, 5.577, 9.05], [-4.514, 5.577, 9.05], [1.505, 5.577, 9.05], [-1.505, 5.577, 9.05], [-9.029, 8.854, 9.107], [-6.019, 8.854, 9.107], [-3.009, 8.854, 9.107], [0.0, 1.691, 9.107], [0.0, 8.854, 9.107], [-7.524, 10.588, 9.582], [-4.514, 10.588, 9.582], [-4.514, 3.424, 9.582], [-10.534, 10.588, 9.582], [-1.505, 3.424, 9.582], [-7.522, 7.551, 10.4], [-4.514, 7.554, 10.396], [-1.499, 7.554, 10.399], [-10.532, 7.544, 10.395], [1.502, 7.551, 10.401], [-9.025, 9.273, 10.827], [-6.023, 9.277, 10.826], [-3.007, 9.267, 10.817], [-0.003, 2.099, 10.822], [-3.008, 2.117, 10.828], [-7.526, 12.553, 10.896], [-7.529, 5.385, 10.882], [-4.507, 5.387, 10.883], [1.511, 5.384, 10.882], [-1.508, 5.388, 10.88], [-9.032, 13.35, 11.565], [-9.029, 6.188, 11.568], [-6.018, 6.174, 11.522], [-0.001, 6.178, 11.524], [-3.008, 6.196, 11.564], [-7.524, 9.538, 11.694], [-4.514, 9.536, 11.684], [-1.5, 9.542, 11.687], [-10.533, 9.538, 11.676], [-1.507, 2.376, 11.688], [-9.042, 11.215, 12.123], [-6.008, 11.206, 12.12], [-6.017, 4.047, 12.099], [0.0, 4.046, 12.1], [-3.007, 4.057, 12.135], [-9.035, 8.193, 12.852], [-6.016, 8.19, 12.884], [-3.003, 8.205, 12.842], [-0.001, 1.042, 12.862], [0.002, 8.189, 12.899], [-7.527, 9.798, 13.573], [-4.514, 9.851, 13.49], [-1.507, 9.838, 13.519], [-10.527, 9.806, 13.484], [-1.502, 2.654, 13.548], [-9.04, 13.178, 13.472], [-9.018, 6.014, 13.488], [-6.015, 5.958, 13.319], [-0.001, 5.952, 13.321], [-3.007, 6.031, 13.449], [-10.537, 6.755, 13.807], [-7.507, 6.755, 13.863], [-4.522, 6.774, 13.859], [1.487, 6.745, 13.871], [-1.492, 6.77, 13.851], [-9.044, 10.148, 14.245], [-6.009, 10.188, 14.219], [-3.008, 10.141, 14.268], [0.006, 2.996, 14.225], [-3.012, 3.039, 14.187], [-7.531, 11.81, 14.48], [-7.486, 4.687, 14.584], [-4.52, 4.702, 14.535], [1.484, 4.624, 14.537], [-1.497, 4.691, 14.528], [-7.513, 11.88, 17.244], [-3.058, 14.137, 15.934], [-11.967, 14.168, 15.927], [-7.907, 16.654, 16.695], [-15.463, 16.474, 16.694], [-12.009, 18.952, 16.996], [-9.472, 14.007, 18.301], [-5.42, 16.457, 18.456], [-13.01, 16.448, 18.46], [-8.908, 18.994, 18.406], [-4.531, 11.935, 17.81], [-13.074, 21.228, 18.72], [-6.086, 13.763, 20.696], [-5.584, 8.988, 20.696], [-10.099, 16.151, 20.696], [-9.597, 11.376, 20.696], [-14.112, 18.539, 20.696], [-13.61, 13.763, 20.696], [-7.089, 11.376, 22.308], [-3.578, 13.763, 22.308], [-11.102, 13.763, 22.308], [-7.591, 16.151, 22.308], [-15.115, 16.151, 22.308], [-11.604, 18.539, 22.308], [-8.594, 13.763, 24.707], [-5.083, 16.151, 24.707], [-12.607, 16.151, 24.707], [-9.096, 18.539, 24.707], [-4.581, 11.376, 24.707], [-13.108, 20.927, 24.707], [-6.086, 13.763, 26.32], [-5.584, 8.988, 26.32], [-10.099, 16.151, 26.32], [-9.597, 11.376, 26.32], [-14.112, 18.539, 26.32], [-13.61, 13.763, 26.32]]}, "work_of_adhesion_is_capped": "The calculated work to part is larger than the metal's own work of cohesion, so the work of adhesion is the latter. The work to part is the interface's, and a margin of under about 0.1 J/m² doesn't settle which would break first.", "run_times": ["search of a film's placings with PET-MAD (156 atoms): 236 s on 16 vCPUs (AMD EPYC).", "r²SCAN+rVV10 relaxation of a slab, 5 runs (36 to 156 atoms): 34 to 1,074 s each on 16 vCPUs (AMD EPYC, Intel Xeon)."]}